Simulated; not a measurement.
{"formula": "RbEuAsS3", "space_group": "P2_1/c", "property": "a calculation that gave no result", "of": {"calculation": "magnetocrystalline anisotropy", "settings": {"functional": "r2SCAN", "self-consistent": true}}, "method": {"name": "magnetocrystalline anisotropy, for the crystal as relaxed in r²SCAN+rVV10", "program": "dft"}, "notes": ["The remaining notes are on the crystal's structure and ground state.", "r²SCAN can make the volume of a compound of divalent Eu 5% too small.", "r²SCAN puts europium's filled 4f states too high, so the real gap may be much wider than r²SCAN's.", "r²SCAN+rVV10 can choose the wrong magnetic order, or give one to a crystal that really has none."], "caution": "The crystal's structure or ground state is in some doubt; see the notes after the results.", "structure": {"cell": {"a": 9.066, "b": 8.265, "c": 8.678, "beta": 105.01}, "sites": [["Rb", "4e", 0.0928, 0.0725, 0.2245], ["Eu", "4e", 0.4352, 0.7175, 0.467], ["As", "4e", 0.2742, 0.0499, 0.6455], ["S", "4e", 0.166, 0.6907, 0.072], ["S", "4e", 0.2521, 0.0859, 0.8946], ["S", "4e", 0.4708, 0.0181, 0.2821]], "relaxed_in": "r²SCAN+rVV10", "starting_structure": "a measured one from the Crystallography Open Database"}, "ground_state": {"method": "r²SCAN+rVV10", "program": "dft", "energy_above_hull_meV_per_atom": 12, "magnetic_order": "ferromagnetic", "kind_of_order_is_decided_in_this_method": false}, "notes_on_the_results": {"notes": ["The anisotropy is not settled, since the spins' response to spin–orbit coupling comes out unstable. An unstable response may be the method's fault, or the calculated collinear order may be no minimum.", "The remaining notes are on the crystal's structure and ground state.", "The magnetic order is undecided, since the lowest states are too close to rank with confidence."]}, "run_times": {"this_calculation": ["r²SCAN single point with force-theorem magnetic anisotropy, stopped by an error, 3 runs (24 atoms, 24 k-points, spin-polarised): 90 s to 4.0 min each on 16 vCPUs (AMD EPYC), summing to 7.4 min."]}}